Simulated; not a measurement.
{"formula": "Mn2Pd4SnSb", "space_group": "R-3m", "property": "magnetic moments under pressure", "method": {"name": "r²SCAN, from cells of slightly less and more volume with the shape and atoms relaxed, at 0 K", "program": "dft", "known_error": "In our tests of r²SCAN on three strongly magnetic metals, the net moment's fall with pressure was within 12% of the measured one in two of them, but three times too small in YFe₂, and in 29 crystals whose d ln m/d ln V was 1 or more, another meta-GGA found no magnetic order in half, and typically differed by a factor of two in the rest."}, "notes": ["The values leave out spin–orbit coupling.", "The remaining notes are on the crystal's structure and ground state.", "r²SCAN can give a metal moments that are too large, or that the real one lacks, and can choose the wrong order."], "values": {"log_moment_slope_with_log_volume": 0.31, "hydrostatic_bulk_modulus_GPa": 132}, "structure": {"cell": {"a": 4.534, "c": 22.215}, "sites": [["Mn", "6c", 0, 0, 0.2512], ["Pd", "6c", 0, 0, 0.1247], ["Pd", "6c", 0, 0, 0.3748], ["Sn", "3a", 0, 0, 0], ["Sb", "3b", 0, 0, 0.5]], "relaxed_in": "r²SCAN", "starting_structure": "a calculated one from the Materials Project"}, "ground_state": {"method": "r²SCAN", "program": "dft", "energy_above_hull_meV_per_atom": 29, "magnetic_order": "ferromagnetic"}, "notes_on_the_results": {"notes": ["With 2% less and more volume (steps of 0.02 in ln V), and the shape and atoms relaxed, in the same magnetic order, the pressure changes by +2.79 and −2.47 GPa, which is a bulk modulus of 132 GPa. Each 1% of volume changes a by 0.33% and c by 0.34%.", "The integral of the spin density's size, which is 1.18 μB per atom, changes by −0.61% when squeezed and by +0.61% when stretched, so d ln m/d ln V is 0.31. The net moment changes by −0.066 and +0.073 μB per formula unit."]}, "run_times": {"this_property": ["r²SCAN relaxation in a fixed cell, 7 runs (8 atoms, 864 k-points, spin-polarised): from 9 s (1 step) to 35 s (4 steps) on 16 vCPUs, summing to 2.8 min."]}}